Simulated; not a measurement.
{"formula": "Be2Ge2As3P", "space_group": "C2", "property": "electronic permittivity and Born charges", "method": {"name": "HSE06 perturbation theory, with the ions held, on the structure from r²SCAN", "program": "dft", "known_error": "In our tests of HSE06 on 19 crystals without moments, the electronic permittivity was typically 2% from the measured one, and at worst 35% too low."}, "notes": ["Those differ slightly, which adds to the error of any difference between the runs, and can by itself fail a check.", "The structure's stability wasn't tested in HSE06."], "caution": "Some of these results are doubtful; see the notes after them.", "structure": {"cell": {"a": 11.984, "b": 5.35, "c": 5.342, "beta": 116.46}, "sites": [["Be", "4c", 0.1216, 0, 0.8631], ["Ge", "4c", 0.1235, 0.4864, 0.379], ["As", "2a", 0, 0.7696, 0], ["As", "4c", 0.2501, 0.2428, 0.2199], ["P", "2b", 0, 0.2189, 0.5]], "relaxed_in": "r²SCAN", "starting_structure": "a calculated one from the Open Quantum Materials Database"}, "values": {"electronic_permittivity": null, "refractive_index": null, "principal_refractive_indices": null, "birefringence": null, "reflectance_below_the_gap": null, "electronic_polarisability_Å3_per_formula_unit": null, "electronic_permittivity_tensor": null, "born_charges_e": null}, "ground_state": {"method": "r²SCAN", "program": "dft", "energy_above_hull_meV_per_atom": 3, "magnetic_order": "none"}, "notes_on_the_results": {"notes": ["The numbers that follow are only as calculated, and are too unsure to count as results. The response to a field didn't converge with the k-points of our usual mesh, nor with those of a finer one.", "Electronic permittivity ε∞, with the ions held: 10.14 along b, and from 9.96 to 10.28 in the plane of a and c, with a mean of 10.13. Well below the gap and above the vibrations, the mean gives a refractive index of 3.182, and the birefringence is 0.050.", "Born charges in e, as means over directions: Be +0.96, Ge +1.79, As1 −1.27 (principal values −1.76, −1.16 and −0.89), As2 −1.28 (principal values −1.75, −1.14 and −0.95), P −1.67 (principal values −2.01, −1.54 and −1.45).", "Where the gap without exact exchange is narrow or closed, as it is here, HSE06's electronic permittivity can be far off.", "The remaining notes are on the crystal's structure and ground state.", "At its size, the gap in r²SCAN is typically 20 to 40% too narrow, by our tests, and can be under half the real one."]}, "run_times": {"this_property": ["HSE06 single point (8 atoms, 48 k-points): 18 s on 16 vCPUs (AMD EPYC).", "HSE06 DFPT permittivity and Born charges with their ground state (8 atoms, 48 k-points): 8.7 min on 16 vCPUs (AMD EPYC).", "HSE06 DFPT permittivity and Born charges with their ground state (8 atoms, 245 k-points): 21 min on 32 vCPUs (AMD EPYC).", "r²SCAN DFPT permittivity and Born charges with their ground state (8 atoms, 48 k-points): 29 s on 16 vCPUs (AMD EPYC).", "r²SCAN DFPT permittivity and Born charges with their ground state, 2 runs (8 atoms): 20 s (245 k-points) and 83 s (128 k-points, 432-point k-mesh for the density and further k-points of its own for the field's response) on 16 vCPUs (AMD EPYC).", "Together these used 14 vCPU-hours."]}}